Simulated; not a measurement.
{"material": "amorphous SiO₂/largely crystalline HfO₂ with an oxide layer of 75% Ge and 25% In", "family": "dipole layers between amorphous silica and largely crystalline hafnia", "design": {"dopant": "In", "codopant": "Ge", "share": 75}, "added_cations_1e14_per_cm2": {"Ge": 5.44, "In": 1.81}, "method": "Learned potentials made this structure. NEP89 quenched the two films, and PET-MAD relaxed them, and then, with every mass set to 25 u, melted the middle of the stack at 5000 K, held it at 3200 K for 4.5 ps, cooled it to 1400 K in 9 ps and then to 100 K, and relaxed it. r²SCAN at 500 eV (PAW, Γ point, dipole correction) then relaxed it for up to 12 steps, towards 0.12 eV/Å. Atoms tagged 0 stayed where the potentials put them, and those tagged 2 moved as one body. The undoped stacks' and crystalline oxides' values were calculated beforehand in the DFT code, with the same PAW files. A threshold shift is the vacuum step of a blank, which is the same stack with a layer of HfO₂, less this stack's.", "check_against_measurements": "This method missed its check: for six elements, differences between mean shifts were 0.32 V off, where 0.25 was allowed and predicting no change gives 0.44. That supports a large change's direction, and not its size. The other quantities are unchecked. No measured shift was compared for Ge. No measured shift was compared for In.", "limits": "There is no silicon channel, gate metal or fixed charge, and the layer was put at the interface by hand. The potentials have no explicit long-range electrostatics. PET-MAD's energies favour large dipoles more than r²SCAN's do, so it probably exaggerates differences between layers. The slab's free faces can set its gap. The melt's height is fixed by an assumed volume for each oxide, which the added thickness mostly repeats.", "note": "This is one small glass. Its step scatters from glass to glass by 0.6 to 1.2 V, depending on the layer, so only the mean of many is a prediction. A state's shares are as the DFT code divides it among the atoms, and another division would give other shares.", "zero_of_the_shifts": "The blank only adds HfO₂ to HfO₂, which should shift nothing, yet its vacuum step lies 0.26 ± 0.05 V from that of the stack with no layer, for an unknown cause. So the zero of these shifts is unsure by about that much, and those from the blank were mostly more negative than the measured ones. This layer's mean shift is negative from the blank and positive from the stack with no layer, so the calculation doesn't show which way it moves a threshold.", "threshold_shift_of_all_cells_V": {"mean": -0.107, "standard_error": 0.071, "cells": 124, "mean_from_the_stack_with_no_layer": 0.168}, "r2SCAN": {"vacuum_step_hafnia_less_silica_eV": -1.622, "slab_gap_eV": 2.778, "highest_filled_state_shares": {"O": 0.51, "Si": 0.0, "Hf": 0.02, "Ge": 0.47, "In": 0.01}, "lowest_empty_state_shares": {"O": 0.56, "Si": 0.02, "Hf": 0.03, "Ge": 0.13, "In": 0.25}, "threshold_shift_V": -0.764, "largest_force_left_eV_per_angstrom": 0.127, "dopants": {"Ge": {"effective_coordination_number": 4.01, "oxygen_bond_angstrom": 1.82, "share_of_its_oxygens_on_Si": 0.24, "share_of_its_oxygens_on_Hf": 0.57}, "In": {"effective_coordination_number": 4.24, "oxygen_bond_angstrom": 2.115, "share_of_its_oxygens_on_Si": 0.12, "share_of_its_oxygens_on_Hf": 0.5}}, "Si_O_Si_bridges": 43, "oxygens_on_one_Si": 10, "O_O_bonds": 1}, "structure_from_the_learned_potentials": {"cell_angstrom": [10.5, 10.5, 29.0], "elements": "O Si Si Si O O O Si O O O Si Si O Si O Si Si Si O Si O O Si O O O Si Si O O O O O Si O O Si O O Si O O O O Si O O Si O O O O Si O Si O O O Si Si O O Si O O O O O O O O Hf O O Hf O O O O Hf O O Hf Hf O Hf O O O Hf O Hf O O O O O Hf O Hf O O O Hf O O Hf O O Hf Hf O O Hf O O O O Hf Hf O O O O Hf O Hf O O Hf O O O Hf O O O Hf O Hf O O Hf O Ge O O In Ge Ge O O Ge Ge In O O O O O O Ge O O O O", "tags": "11100011111001000110111001011001110001011000001100101011000001110010000121212211121221122211111221212111221211112122221122111122221211222222112111111111111111111111111", "positions_angstrom": [[3.93, 3.063, 12.242], [3.387, 4.258, 11.265], [7.116, 7.058, 9.458], [1.159, 3.825, 5.911], [6.919, 7.622, 5.926], [6.469, 1.469, 6.148], [10.303, 4.114, 9.806], [8.069, 3.121, 12.091], [7.915, 2.417, 13.59], [7.653, 10.121, 10.872], [3.379, 8.198, 10.344], [8.874, 3.632, 6.236], [10.361, 4.846, 8.411], [9.181, 8.363, 12.083], [3.841, 4.795, 5.714], [1.033, 4.197, 7.497], [7.846, 0.888, 6.825], [8.235, 0.846, 9.97], [3.289, 9.822, 10.134], [4.77, 3.497, 5.315], [9.065, 6.765, 11.916], [9.856, 0.808, 10.01], [10.4, 1.945, 14.425], [8.081, 8.376, 6.81], [1.217, 0.791, 8.147], [0.009, 6.06, 11.654], [1.856, 8.238, 7.328], [4.423, 7.3, 11.181], [0.535, 10.457, 9.332], [8.982, 2.022, 6.529], [10.392, 9.069, 8.78], [8.269, 6.549, 10.479], [5.868, 7.368, 10.449], [9.035, 0.156, 13.111], [2.26, 1.358, 7.045], [3.602, 4.779, 7.314], [3.718, 9.927, 8.538], [0.21, 4.491, 11.317], [2.317, 4.683, 5.122], [6.962, 4.269, 12.254], [5.585, 8.3, 13.701], [7.567, 8.204, 8.37], [1.594, 2.268, 5.896], [10.159, 4.002, 5.284], [4.715, 6.122, 5.393], [6.066, 3.047, 6.198], [4.707, 8.929, 14.952], [7.803, 2.2, 10.776], [0.318, 7.854, 7.804], [0.245, 6.421, 8.577], [2.232, 0.509, 13.145], [8.157, 9.908, 6.269], [5.898, 6.787, 14.084], [4.162, 3.597, 8.256], [9.639, 3.611, 12.152], [8.146, 9.568, 12.323], [7.372, 3.883, 5.674], [3.384, 2.216, 7.857], [7.768, 0.681, 8.411], [3.17, 9.232, 7.162], [5.41, 7.195, 6.403], [3.915, 3.917, 9.788], [6.725, 5.83, 8.387], [8.921, 1.309, 14.226], [5.585, 6.609, 7.918], [2.811, 0.039, 6.268], [4.136, 0.368, 11.113], [9.612, 7.793, 6.683], [8.996, 4.578, 7.559], [4.389, 8.449, 6.471], [5.712, 3.369, 7.77], [1.698, 0.034, 18.373], [4.3, 0.004, 23.449], [1.915, 4.024, 14.982], [5.772, 0.005, 22.064], [3.189, 0.122, 19.791], [3.007, 8.762, 23.821], [8.292, 7.003, 21.87], [2.175, 1.705, 16.16], [7.079, 8.615, 20.172], [0.611, 1.766, 18.547], [8.295, 3.504, 21.871], [9.564, 1.911, 19.765], [4.3, 3.505, 23.452], [6.884, 5.257, 22.356], [7.283, 7.008, 18.18], [0.727, 5.261, 18.299], [5.767, 7.006, 22.062], [0.201, 1.754, 23.872], [0.2, 8.756, 23.875], [5.855, 5.052, 17.331], [4.491, 8.186, 12.529], [8.122, 3.478, 19.756], [7.123, 1.671, 20.24], [7.056, 3.804, 18.141], [3.046, 0.006, 21.864], [5.448, 8.753, 23.877], [4.517, 8.861, 19.317], [9.552, 3.504, 23.452], [4.525, 5.469, 19.297], [1.633, 5.259, 22.35], [1.815, 3.511, 18.422], [5.523, 4.326, 15.367], [3.149, 6.293, 15.657], [1.637, 1.757, 22.349], [0.516, 7.008, 22.059], [3.925, 5.779, 11.542], [6.887, 1.755, 22.357], [7.261, 5.31, 20.328], [1.801, 1.676, 20.257], [8.901, 6.921, 16.482], [8.5, 6.881, 19.835], [5.772, 3.506, 22.065], [9.552, 0.236, 17.975], [1.636, 8.757, 22.348], [0.521, 0.006, 22.059], [0.198, 5.256, 23.875], [5.445, 5.256, 23.878], [7.164, 9.878, 18.001], [3.515, 3.594, 19.47], [9.55, 7.005, 23.452], [8.298, 10.499, 21.872], [9.644, 8.874, 19.83], [9.861, 6.944, 18.308], [7.654, 5.473, 15.988], [8.352, 0.089, 19.711], [3.044, 3.507, 21.868], [9.555, 0.003, 23.451], [8.258, 5.257, 23.826], [8.261, 1.757, 23.827], [0.618, 8.764, 18.419], [3.004, 5.261, 23.821], [4.257, 1.728, 19.482], [9.673, 4.842, 19.485], [6.885, 8.755, 22.355], [3.04, 7.014, 21.866], [0.519, 3.507, 22.06], [3.008, 1.758, 23.821], [4.297, 7.007, 23.45], [5.448, 1.755, 23.878], [3.236, 6.985, 19.76], [1.993, 8.735, 20.21], [8.258, 8.754, 23.828], [6.918, 5.165, 14.07], [1.899, 7.054, 18.241], [3.812, 7.829, 16.105], [6.831, 9.19, 13.202], [1.982, 5.359, 20.156], [3.86, 3.134, 15.53], [3.659, 1.334, 12.572], [0.83, 2.766, 15.624], [1.782, 4.181, 11.49], [8.509, 6.202, 13.325], [1.472, 5.972, 14.796], [8.602, 9.849, 16.617], [2.874, 0.025, 15.034], [10.352, 3.046, 17.042], [8.32, 0.746, 15.61], [5.062, 7.388, 17.29], [10.139, 8.779, 16.573], [1.727, 10.178, 10.372], [4.388, 1.433, 14.269], [6.124, 8.457, 18.529], [7.804, 8.458, 15.848], [4.281, 3.731, 17.519], [2.583, 9.034, 16.406], [0.252, 5.787, 16.286]]}, "structure_after_r2SCAN": {"cell_angstrom": [10.5, 10.5, 29.0], "elements": "O Si Si Si O O O Si O O O Si Si O Si O Si Si Si O Si O O Si O O O Si Si O O O O O Si O O Si O O Si O O O O Si O O Si O O O O Si O Si O O O Si Si O O Si O O O O O O O O Hf O O Hf O O O O Hf O O Hf Hf O Hf O O O Hf O Hf O O O O O Hf O Hf O O O Hf O O Hf O O Hf Hf O O Hf O O O O Hf Hf O O O O Hf O Hf O O Hf O O O Hf O O O Hf O Hf O O Hf O Ge O O In Ge Ge O O Ge Ge In O O O O O O Ge O O O O", "tags": "11100011111001000110111001011001110001011000001100101011000001110010000121212211121221122211111221212111221211112122221122111122221211222222112111111111111111111111111", "positions_angstrom": [[3.992, 2.994, 12.271], [3.473, 4.208, 11.286], [7.158, 7.022, 9.424], [1.159, 3.825, 5.911], [6.919, 7.622, 5.926], [6.469, 1.469, 6.148], [10.349, 4.056, 9.773], [8.182, 3.101, 12.014], [8.036, 2.311, 13.464], [7.709, 10.155, 10.843], [3.447, 8.167, 10.389], [8.874, 3.632, 6.236], [10.361, 4.846, 8.411], [9.379, 8.39, 11.848], [3.841, 4.795, 5.714], [1.033, 4.197, 7.497], [7.846, 0.888, 6.825], [8.288, 0.863, 9.93], [3.319, 9.779, 10.131], [4.77, 3.497, 5.315], [9.26, 6.79, 11.755], [9.904, 0.815, 10.002], [10.528, 2.097, 14.271], [8.081, 8.376, 6.81], [1.217, 0.791, 8.147], [0.179, 6.056, 11.473], [1.856, 8.238, 7.328], [4.506, 7.259, 11.203], [0.564, 10.44, 9.331], [8.982, 2.022, 6.529], [10.392, 9.069, 8.78], [8.347, 6.507, 10.406], [5.932, 7.3, 10.444], [9.309, 0.148, 12.943], [2.26, 1.358, 7.045], [3.602, 4.779, 7.314], [3.718, 9.927, 8.538], [0.314, 4.461, 11.257], [2.317, 4.683, 5.122], [7.118, 4.279, 12.183], [5.855, 8.263, 13.635], [7.567, 8.204, 8.37], [1.594, 2.268, 5.896], [10.159, 4.002, 5.284], [4.715, 6.122, 5.393], [6.066, 3.047, 6.198], [5.047, 8.837, 14.956], [7.878, 2.244, 10.68], [0.318, 7.854, 7.804], [0.245, 6.421, 8.577], [2.354, 0.365, 13.192], [8.157, 9.908, 6.269], [6.186, 6.758, 14.024], [4.162, 3.597, 8.256], [9.735, 3.633, 12.127], [8.355, 9.574, 12.212], [7.372, 3.883, 5.674], [3.384, 2.216, 7.857], [7.768, 0.681, 8.411], [3.17, 9.232, 7.162], [5.41, 7.195, 6.403], [3.99, 3.894, 9.803], [6.741, 5.812, 8.35], [9.137, 1.279, 14.079], [5.585, 6.609, 7.918], [2.811, 0.039, 6.268], [4.18, 0.326, 11.088], [9.612, 7.793, 6.683], [8.996, 4.578, 7.559], [4.389, 8.449, 6.471], [5.712, 3.369, 7.77], [2.352, -0.296, 18.209], [5.096, -0.314, 23.183], [2.406, 3.681, 14.876], [6.568, -0.313, 21.798], [3.919, -0.226, 19.538], [3.803, 8.444, 23.555], [9.088, 6.685, 21.604], [2.11, 1.26, 16.121], [7.833, 8.321, 19.938], [1.337, 1.473, 18.266], [9.092, 3.186, 21.605], [10.358, 1.63, 19.582], [5.096, 3.187, 23.186], [7.68, 4.939, 22.089], [7.903, 6.751, 17.946], [1.319, 4.886, 17.953], [6.563, 6.688, 21.796], [0.997, 1.436, 23.606], [0.996, 8.438, 23.608], [6.497, 4.734, 17.233], [4.673, 8.152, 12.544], [8.892, 3.162, 19.486], [7.884, 1.385, 19.979], [7.788, 3.484, 17.883], [3.843, -0.312, 21.597], [6.244, 8.435, 23.611], [5.248, 8.597, 19.108], [10.348, 3.186, 23.186], [5.254, 5.063, 19.079], [2.43, 4.941, 22.084], [2.516, 3.205, 18.131], [6.008, 4.214, 15.236], [3.646, 6.017, 15.352], [2.433, 1.438, 22.082], [1.312, 6.69, 21.793], [3.995, 5.739, 11.577], [7.683, 1.437, 22.091], [7.998, 5.002, 20.049], [2.613, 1.452, 19.971], [9.498, 6.739, 16.152], [9.221, 6.572, 19.551], [6.568, 3.188, 21.799], [10.078, 0.213, 17.646], [2.432, 8.439, 22.081], [1.317, -0.312, 21.792], [0.995, 4.938, 23.608], [6.241, 4.938, 23.612], [7.816, 9.612, 17.784], [4.167, 3.167, 19.275], [10.346, 6.687, 23.185], [9.094, 10.181, 21.605], [10.391, 8.617, 19.44], [10.511, 6.621, 17.957], [8.191, 5.299, 15.793], [9.113, -0.182, 19.438], [3.841, 3.189, 21.601], [10.351, -0.316, 23.185], [9.054, 4.939, 23.559], [9.057, 1.439, 23.56], [1.409, 8.361, 18.063], [3.801, 4.943, 23.555], [5.014, 1.341, 19.197], [10.404, 4.621, 19.317], [7.682, 8.437, 22.089], [3.836, 6.696, 21.599], [1.316, 3.189, 21.793], [3.804, 1.44, 23.554], [5.093, 6.689, 23.184], [6.245, 1.437, 23.611], [3.936, 6.581, 19.486], [2.746, 8.344, 19.92], [9.054, 8.436, 23.562], [7.268, 5.178, 13.969], [2.596, 6.615, 17.956], [4.291, 7.497, 15.977], [7.084, 9.156, 13.131], [2.716, 5.005, 19.923], [4.381, 3.006, 15.353], [3.727, 1.244, 12.561], [1.136, 2.593, 15.481], [1.865, 4.091, 11.446], [8.812, 6.272, 13.217], [2.029, 5.649, 14.457], [9.164, 9.696, 16.395], [3.106, -0.265, 15.009], [10.883, 3.114, 16.989], [8.659, 0.592, 15.442], [5.566, 7.052, 17.126], [10.712, 8.636, 16.377], [1.756, 10.128, 10.367], [4.566, 1.232, 14.204], [6.825, 8.192, 18.342], [8.419, 8.293, 15.568], [4.952, 3.335, 17.325], [2.956, 8.618, 16.314], [0.816, 5.618, 15.879]]}, "run_times": ["melt and quench of 2 cells with the learned potential PET-MAD, 64 runs (167 atoms): 2,345 to 8,513 s each on 4 vCPUs (AMD EPYC, Intel Xeon).", "r²SCAN relaxation, 126 runs (167 atoms): 116 to 744 s each on 16 vCPUs (AMD EPYC, Intel Xeon).", "HSE06 single point, 4 runs (167 atoms): 436 to 985 s each on 16 vCPUs (AMD EPYC, Intel Xeon).", "r²SCAN relaxation (167 atoms): 988 s on 16 vCPUs (Intel Xeon)."]}